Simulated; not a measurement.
{"formula": "Sr8AsP3Br4", "space_group": "R-3m", "property": "electric field gradients and quadrupole couplings", "method": {"name": "r²SCAN+rVV10", "program": "dft", "known_error": "In our tests on 74 crystals, 83 quadrupole couplings of various elements lay typically 10% from the measured ones, and within 25% four times in five, though small ones can be far off."}, "notes": ["The gradients are for atoms at rest. Vzz is the tensor's principal value of largest size. A coupling is the size of eQVzz/h, for the isotope's tabulated quadrupole moment Q (Stone, IAEA, INDC(NDS)-0833, 2021). A site's number counts its element's sites in the structure's order.", "The remaining notes are on the crystal's structure and ground state.", "The gap in r²SCAN+rVV10 is typically 20 to 30% too narrow, by our tests."], "structure": {"cell": {"a": 8.934, "c": 21.962}, "sites": [["Sr", "6c", 0, 0, 0.2632], ["Sr", "18h", 0.165, 0.835, 0.5961], ["As", "3a", 0, 0, 0], ["P", "9e", 0.5, 0, 0], ["Br", "3b", 0, 0, 0.5], ["Br", "9d", 0.5, 0, 0.5]], "relaxed_in": "r²SCAN+rVV10", "starting_structure": "a calculated one from the Alexandria database"}, "values": {"sites": {"Sr1": {"Vzz_1e21_V_per_m2": 3.75, "asymmetry": 0.0, "isotope": "87Sr", "quadrupole_coupling_size_MHz": 27.6, "highest_NQR_line_MHz": 4.61}, "Sr2": {"Vzz_1e21_V_per_m2": 3.73, "asymmetry": 0.09, "isotope": "87Sr", "quadrupole_coupling_size_MHz": 27.5, "highest_NQR_line_MHz": 4.58}, "As": {"Vzz_1e21_V_per_m2": 4.16, "asymmetry": 0.0, "isotope": "75As", "quadrupole_coupling_size_MHz": 31.2, "highest_NQR_line_MHz": 15.6}, "P": {"Vzz_1e21_V_per_m2": 1.74, "asymmetry": 0.16}, "Br1": {"Vzz_1e21_V_per_m2": -2.26, "asymmetry": 0.0, "Vzz_axis": "along c", "isotope": "79Br", "quadrupole_coupling_size_MHz": 16.9, "highest_NQR_line_MHz": 8.43}, "Br2": {"Vzz_1e21_V_per_m2": -2.83, "asymmetry": 0.26, "Vzz_axis": "at 49° to its shortest bond (to Sr)", "isotope": "79Br", "quadrupole_coupling_size_MHz": 21.1, "highest_NQR_line_MHz": 10.7}}}, "ground_state": {"method": "r²SCAN+rVV10", "program": "dft", "energy_above_hull_meV_per_atom": 1, "magnetic_order": "none"}, "notes_on_the_results": {"notes": ["By Löwdin's projections, Br1's p orbital along the axis of Vzz holds 1.79 electrons, and the two across it 1.80 each on average; Br2's p orbital along the axis of Vzz holds 1.80 electrons, and the two across it 1.80 each on average. These counts move charge from anions to cations, so they compare only between sites with like neighbours, and to about 0.03 electron. In our tests an imbalance of under 0.2 electron followed the gradient poorly."]}, "run_times": {"this_property": ["r²SCAN+rVV10 single point with electric field gradients (16 atoms, 108 k-points): 12 s on 16 vCPUs (Intel Xeon).", "r²SCAN+rVV10 single point (16 atoms, 108 k-points): 11 s on 16 vCPUs (Intel Xeon).", "Together these used 6.1 vCPU-minutes."]}}